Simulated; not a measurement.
{"formula": "NaSrCd2F8", "space_group": "Pmmm", "property": "magnetocrystalline anisotropy and orbital moments", "method": {"name": "r²SCAN with spin–orbit coupling, by second variation with a local stand-in for r²SCAN's exchange–correlation kernel in the spins' response", "program": "dft", "known_error": "On 20 ferromagnetic metals in our tests, given their measured structures and orders, it had the measured easy direction for 15 and the anisotropy constant within a factor of two for 10, but another order can reverse its sign."}, "notes": ["These values belong to the calculated collinear order, which may well not be the real one, and another order would have others.", "The finest k-mesh has 2,048 points, with 98 empty bands and a smearing of 0.1 eV.", "An element's sites are numbered as they come in the structure.", "The remaining notes are on the crystal's structure and ground state.", "r²SCAN can give a metal moments that are too large, or that the real one lacks, and can choose the wrong order."], "caution": "The crystal's structure or ground state is in some doubt; see the notes after the results.", "values": {"anisotropy_constant_MJ_per_m3": null}, "structure": {"cell": {"a": 3.853, "b": 5.603, "c": 7.629}, "sites": [["Na", "1a", 0, 0, 0], ["Sr", "1c", 0, 0, 0.5], ["Cd", "2t", 0.5, 0.5, 0.24], ["F", "2o", 0.5, 0.2603, 0], ["F", "2p", 0.5, 0.2692, 0.5], ["F", "4u", 0, 0.2656, 0.2428]], "relaxed_in": "r²SCAN", "starting_structure": "a calculated one from the Alexandria database"}, "ground_state": {"method": "r²SCAN", "program": "dft", "energy_above_hull_meV_per_atom": 60, "magnetic_order": "ferromagnetic", "kind_of_order_is_decided_in_this_method": false}, "notes_on_the_results": {"notes": ["None of the figures below is given as a value, since it is an oxide or a halide that comes out as a metal, which is often false and then spoils the anisotropy.", "Spin–orbit coupling is added to the collinear state by second variation. In r²SCAN the spin moments within atomic spheres are Cd 0.05, F1 0.21, F2 0.05, F3 0.11 μB. The net spin moment gives μ₀M = 0.07 T.", "The easiest direction comes out as b. Spins along c cost 0.225 meV per magnetic atom more, and along a, the hardest, 0.234. The barrier between the first two is K = 0.44 MJ/m³, to within about 0.23 from the k-points and their smearing.", "Orbital moments within atomic spheres, in second variation, with the spins along b and then along c, and positive where parallel to the atom's spin: Cd 0.011 and 0.010; F1 0.009 and 0.000; F2 0.002 and 0.000; F3 0.006 and 0.003 μB.", "The remaining notes are on the crystal's structure and ground state.", "The magnetic order is undecided, since the lowest states are too close to rank with confidence.", "The ground state's Fermi level lies about 0.3 eV below a gap of about 4.9 eV, with 1 hole between them for every 12 atoms. The crystal's carriers and moments are those of holes in its anions' p bands. A functional without exact exchange spreads such holes too far, and so can a hybrid on the same symmetric structure. A real crystal would probably trap them, on single anions or in bonds between two, and not be a magnetic metal."]}, "run_times": {"this_property": ["r²SCAN single point with force-theorem magnetic anisotropy, 2 runs (12 atoms, 256 k-points, spin-polarised): 52 s and 2.4 min (2,048-point k-mesh for the non-self-consistent bands) on 16 vCPUs (Intel Xeon).", "pymatgen, Ewald sums of magnetic dipoles: 1 s on 4 vCPUs (Intel Xeon).", "Together these used 53 vCPU-minutes."]}}